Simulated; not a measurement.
{"fragment": "H2", "formula": "H2", "covered_by": "(EtCp)*, 4 in the cell, or 2.5 a nm²", "abbreviations": {"EtCp": "ethylcyclopentadienyl, C7H9"}, "face": "Ir(111)", "about": "Part of a network of reactions for the thermal atomic layer deposition of Ir on itself. The slab was cut from the crystal at rev-vdW-DF2's lattice (a = 3.859 Å), and is 11.1 Å thick, with its lowest 67% of atoms held. In rev-vdW-DF2's tests of this slab with Cl, CO and an adatom, a finer k-mesh than the energies' moved an energy of adsorption by up to 0.02 eV (1.0%), a wider cell (where the site was the same) by 0.05 eV (2.3%), and more held layers by 0.06 eV (2.9%), where the percentages are of those energies' mean size.", "method": "Plane-wave PAW DFT in our DFT code. rev-vdW-DF2 made the structures and vibrations, from starts that learned potentials proposed, and r²SCAN+rVV10, optB88-vdW and RPBE are single points on those structures. optB88-vdW is close kin to rev-vdW-DF2, so their agreement shows little. RPBE has no dispersion, so it binds large fragments too weakly, to the slab and to each other. A star marks what is adsorbed. Energies are electronic, with no zero-point energy unless they say so. PET-MAD ran with D3 dispersion. The slab is Ir150, with its lowest 100 atoms held, in a cell of 1.61 nm² by 30 Å, with a dipole correction. Its k-mesh is 2×2 shifted for structures and 3×3 shifted for energies, which are extrapolated from a Gaussian smearing of 0.2 eV. Each energy had a search for lower electronic states. rev-vdW-DF2's also tested for a magnet, and the other methods have spin only where it found one. In a bond or a structure the slab's atoms are marked (s) and the layer's (l), and z is from the slab's highest atom under the layer alone. Atoms count as bonded within 1.22 times the sum of their covalent radii plus 0.1 Å, and hollows of different stacking aren't told apart. Wavenumbers are with the slab held still, so by the reduced mass the stretch of a bond to one of its atoms is too low, by up to about half where that atom is much the lighter. The layer is held still too, so the stretch of a heavy atom's bond to one of its light atoms can be several times too low. The layer's copies are spectators, and whatever the equation names is added to them. Every structure has that same count, which stay whole on the slab but are arranged anew, and its energy is taken against the layer alone, as its own search arranged it, which needn't be the lowest way. What is added can squeeze the spectators into the rest of a small cell, which can cost more than on a wide face at this coverage. Only a metal atom that is added, bare or in a complex, may bond to spectators, and not if one of its ligands is their like. Any other bond to one counts as another species, and so as another step. Whether such a layer would form, or last at a process's temperature, isn't tested here.", "the_layer_alone_in_rev-vdW-DF2": {"copies_by_their_bonds": {"C to 1 Ir (×5)": 4}}, "known_errors": ["Against 9 binding energies of H, O and small molecules on Ru, Rh and Ir, derived from measurements, the mean absolute error was 0.33 eV (29% of the mean size) in rev-vdW-DF2, 0.49 (43%) in r²SCAN+rVV10, 0.33 (29%) in optB88-vdW and 0.29 (25%) in RPBE. In rev-vdW-DF2, all of them were too strong. RPBE's error is mostly that of NH₃ and two alkanes, which it binds too weakly or not at all. In rev-vdW-DF2, 7 differences between them of over 0.2 eV (0.61 on average) were 25% off, and 100% had the right sign. So rev-vdW-DF2 missed our pass mark (0.2 eV and 25%, with differences under 50% off and 85% right in sign). Trends between faces are barely tested. No measured case had a halogen, a precursor or a large ligand, or was on Mo or a compound.", "That check is of clean faces. Among spectators only two values were checked, water's binding among O on Ru and CO's barrier to burning among O on Rh (with 0.44 of a layer, against the measured 0.5), and the mean absolute error was 0.18 eV (20% of the mean size) in rev-vdW-DF2, 0.33 (37%) in r²SCAN+rVV10, 0.18 (21%) in optB88-vdW and 0.27 (30%) in RPBE. These are too few for a pass.", "A lower arrangement may exist. A fragment that is no step's reactant has seldom had such a start.", "Of 161 random states and tops on covered faces, a search twice as long from another seed found one lower by over 0.1 eV for 29 (18%), by 1.12 eV at most, and only a higher one for 25. It found one for 1 of the 2 that had none.", "In 14 random cases with no spin in the narrower cells, VASP's r²SCAN+rVV10 gave the saddles' heights over their two ends within 0.008 eV of this program's on average (1.0% of their mean size), and 0.04 eV at worst."], "search": "The learned potential PET-MAD relaxed 56 starts, and then 32 changes to the lowest. The starts brought the free molecule down onto the layer or into a hole in it, or took its poses from the clean face, so a lower form may lie behind a barrier. Some were set aside, as it broke up (6 starts). Another learned potential relaxed the lowest again. DFT relaxed 4 of the proposed structures.", "reaction": "H2(g) → H2*", "its_energy_eV": {"covered": {"rev-vdW-DF2": -0.08, "r²SCAN+rVV10": -0.1, "optB88-vdW": -0.09, "RPBE": 0.09, "range": "0.19 eV, of values near zero (0.02 eV without RPBE)", "signs": "differ, but only by RPBE's"}, "clean": {"rev-vdW-DF2": -0.05, "r²SCAN+rVV10": -0.06, "optB88-vdW": -0.06, "RPBE": 0.02}}, "rise_from_the_clean_face_eV": {"rev-vdW-DF2": -0.03, "r²SCAN+rVV10": -0.04, "optB88-vdW": -0.04, "RPBE": 0.07, "range": "0.11 eV, of values near zero (0.01 eV without RPBE)", "signs": "differ, but only by RPBE's"}, "in_rev-vdW-DF2": {"bonded": "it lies clear of the slab", "bonded_on_the_clean_face": "no bond to the slab", "bonds_to_the_slab_Å": "none, and the nearest contact is 3.54 Å", "own_bonds_Å": {"H1–H2": 0.76}, "bader_charge_e": -0.01, "bader_charges_e": {"H1": -0.02, "H2": 0.01}, "work_function_eV": {"the_layer_alone": 3.64, "with_it": 3.67}, "wavenumbers_cm-1": "110 114 225 253 336 4223", "to_the_nearest_spectators_Å": ["H2–H(l) 2.36", "H2–H(l) 2.43", "H2–H(l) 2.72"], "structure_Å": "H1 0.00 0.00 3.87; H2 -0.05 0.04 3.12; H(l) 0.73 -2.04 2.34; H(l) 0.15 2.36 2.43; H(l) -1.76 -1.98 2.52"}, "notes": ["Some of the clean face's values are from a cell of another width."], "doubts": ["Some of these results are doubtful; see the notes after them."], "notes_on_the_results": {"doubts": ["On PET-MAD 6 of 56 starts of H2* broke up, so it may split where it reaches the slab, as most of those starts put it in a ready hole in the layer. Its state is only the lowest that stayed whole."]}, "run_times": ["a search for a fragment's layers with the learned potential PET-MAD (262 atoms): 4,219 s on 16 vCPUs (AMD EPYC).", "anneals by molecular dynamics, and relaxations with a learned potential, and not DFT (214 atoms): 153 s on one shared H100.", "relaxations with a learned potential, and not DFT, 2 runs (214 to 216 atoms): 2 s each on one shared H100.", "rev-vdW-DF2 relaxation of a slab in our DFT code, 9 runs (214 to 216 atoms): 207 to 1,621 s each on 16 vCPUs (AMD EPYC, Intel Xeon).", "rev-vdW-DF2 single point on a slab in our DFT code, with a search for lower electronic states, 3 runs (214 to 216 atoms): 848 to 2,717 s each on 32 vCPUs (AMD EPYC, Intel Xeon).", "a search for a fragment's poses with the learned potential PET-MAD (152 atoms): 260 s on 16 vCPUs (AMD EPYC).", "a search for a fragment's poses among spectators with the learned potential PET-MAD (216 atoms): 485 s on 16 vCPUs (AMD EPYC).", "r²SCAN+rVV10 single point on a slab in our DFT code, with a search for lower electronic states, 2 runs (214 to 216 atoms): 876 to 1,256 s each on 32 vCPUs (Intel Xeon).", "optB88-vdW single point on a slab in our DFT code, with a search for lower electronic states, 2 runs (214 to 216 atoms): 179 to 365 s each on 32 vCPUs (AMD EPYC, Intel Xeon).", "RPBE single point on a slab in our DFT code, with a search for lower electronic states, 2 runs (214 to 216 atoms): 474 to 519 s each on 32 vCPUs (Intel Xeon).", "rev-vdW-DF2 single point on a slab in our DFT code, with a search for lower electronic states (214 atoms): 188 s on 16 vCPUs (Intel Xeon).", "rev-vdW-DF2 force constants of an adsorbate by finite differences in our DFT code (216 atoms): 599 s on 16 vCPUs (AMD EPYC)."]}